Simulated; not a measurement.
{"material": "amorphous SiO₂/largely crystalline HfO₂ with an oxide layer of 75% W and 25% Nb", "family": "dipole layers between amorphous silica and largely crystalline hafnia", "design": {"dopant": "W", "codopant": "Nb", "share": 25}, "added_cations_1e14_per_cm2": {"Nb": 1.81, "W": 5.44}, "method": "Learned potentials made this structure. NEP89 quenched the two films, and PET-MAD relaxed them, and then, with every mass set to 25 u, melted the middle of the stack at 5000 K, held it at 3200 K for 4.5 ps, cooled it to 1400 K in 9 ps and then to 100 K, and relaxed it. r²SCAN at 500 eV (PAW, Γ point, dipole correction) then relaxed it for up to 12 steps, towards 0.12 eV/Å. Atoms tagged 0 stayed where the potentials put them, and those tagged 2 moved as one body. The undoped stacks' and crystalline oxides' values were calculated beforehand in the DFT code, with the same PAW files. A threshold shift is the vacuum step of a blank, which is the same stack with a layer of HfO₂, less this stack's.", "check_against_measurements": "This method missed its check: for six elements, differences between mean shifts were 0.32 V off, where 0.25 was allowed and predicting no change gives 0.44. That supports a large change's direction, and not its size. The other quantities are unchecked. No measured shift was compared for Nb. No measured shift was compared for W.", "limits": "There is no silicon channel, gate metal or fixed charge, and the layer was put at the interface by hand. The potentials have no explicit long-range electrostatics. PET-MAD's energies favour large dipoles more than r²SCAN's do, so it probably exaggerates differences between layers. The slab's free faces can set its gap. The melt's height is fixed by an assumed volume for each oxide, which the added thickness mostly repeats.", "note": "This is one small glass. Its step scatters from glass to glass by 0.6 to 1.2 V, depending on the layer, so only the mean of many is a prediction. A state's shares are as the DFT code divides it among the atoms, and another division would give other shares.", "zero_of_the_shifts": "The blank only adds HfO₂ to HfO₂, which should shift nothing, yet its vacuum step lies 0.26 ± 0.05 V from that of the stack with no layer, for an unknown cause. So the zero of these shifts is unsure by about that much, and those from the blank were mostly more negative than the measured ones. This layer's mean shift is negative from the blank and positive from the stack with no layer, so the calculation doesn't show which way it moves a threshold.", "threshold_shift_of_all_cells_V": {"mean": -0.154, "standard_error": 0.077, "cells": 127, "mean_from_the_stack_with_no_layer": 0.11}, "r2SCAN": {"vacuum_step_hafnia_less_silica_eV": -1.499, "slab_gap_eV": 1.952, "highest_filled_state_shares": {"O": 0.93, "Si": 0.0, "Hf": 0.06, "W": 0.01, "Nb": 0.0}, "lowest_empty_state_shares": {"O": 0.39, "Si": 0.0, "Hf": 0.03, "W": 0.57, "Nb": 0.0}, "threshold_shift_V": 0.725, "largest_force_left_eV_per_angstrom": 0.714, "dopants": {"Nb": {"effective_coordination_number": 5.02, "oxygen_bond_angstrom": 1.924, "share_of_its_oxygens_on_Si": 0.45, "share_of_its_oxygens_on_Hf": 0.45}, "W": {"effective_coordination_number": 4.19, "oxygen_bond_angstrom": 1.817, "share_of_its_oxygens_on_Si": 0.05, "share_of_its_oxygens_on_Hf": 0.55}}, "Si_O_Si_bridges": 44, "oxygens_on_one_Si": 8, "O_O_bonds": 0}, "structure_from_the_learned_potentials": {"cell_angstrom": [10.5, 10.5, 31.0], "elements": "O O O O O O Si O O O O Si O Si O O O O O O Si Si O O O Si O O Si Si O O Si O O O Si Si O O O Si O Si O Si O O O O O Si Si Si O O Si Si O Si O Si O Si O O O Si O O O Si O O O Hf O O O Hf Hf Hf O O O Hf Hf O O O O O O O O O O O Hf O O Hf O Hf O Hf O O Hf Hf O O Hf O O Hf Hf Hf O O O O O Hf Hf Hf O O O O O O Hf O O O Hf Hf O O Hf Hf O O W O Nb O O O O O O O W O O W O O O Nb W O O O W W O O O O O O O", "tags": "1000110101101101010001000110101111010011010010111001100011011011001000101211222212112122121222211111122121122121211221122221211112122112111222121111111111111111111111111111111", "positions_angstrom": [[10.428, 5.402, 12.615], [0.661, 9.747, 8.391], [6.392, 0.08, 6.126], [7.056, 6.276, 8.016], [7.671, 3.829, 14.35], [6.559, 4.444, 9.852], [3.548, 4.322, 8.638], [0.889, 0.738, 10.543], [1.014, 5.761, 5.768], [2.031, 8.908, 10.709], [6.184, 8.045, 12.955], [2.032, 4.522, 6.067], [4.175, 6.754, 11.895], [6.584, 9.372, 10.16], [0.21, 8.219, 6.273], [8.656, 2.057, 9.68], [8.786, 9.761, 7.116], [3.65, 5.348, 9.855], [6.623, 9.384, 8.541], [3.448, 2.837, 9.286], [7.683, 5.137, 8.947], [4.774, 8.221, 12.132], [4.848, 4.446, 7.669], [6.923, 8.059, 6.191], [3.56, 4.6, 5.416], [10.311, 6.127, 9.718], [5.004, 4.252, 11.924], [0.083, 6.417, 8.18], [1.632, 10.091, 9.668], [8.781, 2.547, 8.141], [7.547, 8.192, 10.766], [2.485, 4.738, 12.183], [2.02, 8.855, 12.349], [3.558, 9.002, 12.877], [0.452, 0.403, 6.013], [10.068, 3.865, 15.936], [10.4, 6.648, 6.57], [6.131, 1.59, 6.694], [0.805, 4.938, 10.17], [8.905, 7.538, 12.916], [1.228, 3.154, 5.618], [0.96, 4.516, 11.734], [7.602, 1.926, 7.253], [0.953, 1.858, 6.579], [10.448, 7.335, 10.778], [5.069, 4.354, 6.062], [8.776, 5.714, 9.958], [5.112, 8.992, 10.738], [7.251, 2.902, 11.765], [2.431, 1.623, 7.189], [10.278, 2.245, 7.634], [1.495, 1.101, 15.393], [7.925, 1.608, 11.062], [3.51, 1.493, 8.381], [5.62, 2.829, 5.742], [5.017, 1.381, 7.847], [7.463, 7.343, 12.179], [6.553, 4.34, 11.485], [8.871, 6.285, 6.083], [3.826, 5.257, 11.466], [0.507, 3.004, 11.83], [7.275, 6.494, 6.425], [7.151, 5.745, 12.058], [10.342, 7.004, 12.383], [2.263, 4.556, 7.679], [8.531, 4.134, 8.009], [6.945, 0.366, 10.717], [10.399, 9.663, 6.946], [6.222, 5.468, 5.67], [3.064, 0.186, 9.19], [1.24, 7.573, 12.969], [7.186, 9.444, 7.006], [5.723, 6.698, 19.884], [3.916, 10.244, 25.572], [7.333, 6.631, 21.905], [9.394, 8.309, 21.436], [9.152, 2.598, 23.571], [7.412, 7.804, 25.527], [7.418, 10.247, 25.575], [5.664, 3.845, 25.155], [5.95, 2.437, 18.161], [7.415, 1.187, 24.05], [7.291, 3.889, 21.792], [2.184, 0.775, 20.271], [3.914, 2.551, 25.522], [2.176, 7.765, 21.436], [3.918, 6.432, 24.049], [9.165, 0.068, 23.761], [7.752, 1.334, 21.682], [3.913, 4.995, 25.58], [9.214, 8.819, 17.54], [2.158, 2.591, 23.57], [0.419, 4.991, 25.584], [9.16, 7.845, 23.569], [5.667, 0.068, 23.758], [3.151, 7.044, 15.296], [1.916, 2.246, 16.444], [3.77, 3.879, 21.055], [2.107, 2.494, 21.413], [9.218, 6.906, 19.778], [7.204, 3.697, 17.19], [5.668, 9.097, 25.147], [5.661, 2.595, 23.567], [3.66, 4.692, 19.186], [7.414, 4.996, 25.584], [5.473, 2.843, 21.446], [2.9, 0.042, 15.508], [0.409, 2.549, 25.525], [9.162, 3.846, 25.159], [7.432, 5.324, 20.4], [5.667, 5.316, 23.765], [3.923, 1.569, 22.017], [7.415, 6.435, 24.055], [3.963, 6.776, 22.021], [2.283, 6.154, 20.015], [2.169, 9.094, 25.147], [0.419, 6.429, 24.052], [5.464, 8.01, 21.431], [3.149, 8.677, 17.658], [2.174, 7.84, 23.563], [7.408, 2.553, 25.527], [3.922, 7.802, 25.52], [9.167, 5.319, 23.772], [0.394, 5.348, 20.226], [3.915, 1.182, 24.047], [0.86, 3.491, 17.524], [0.319, 6.618, 21.844], [4.17, 3.187, 18.003], [0.306, 1.514, 21.916], [0.424, 7.8, 25.519], [1.339, 8.483, 19.651], [2.167, 5.313, 23.762], [9.166, 9.098, 25.152], [5.822, 1.499, 19.988], [0.551, 3.959, 21.693], [0.417, 10.24, 25.578], [9.291, 2.837, 21.576], [9.504, 0.415, 17.421], [1.754, 3.64, 19.44], [2.163, 0.065, 23.758], [0.414, 1.181, 24.052], [2.165, 3.845, 25.155], [9.006, 6.467, 16.054], [5.668, 7.844, 23.563], [8.36, 3.29, 15.81], [1.082, 10.037, 12.875], [7.422, 0.113, 20.192], [9.01, 1.042, 12.161], [3.74, 8.951, 20.673], [3.896, 0.373, 18.27], [6.147, 9.092, 19.223], [0.17, 0.288, 15.765], [10.063, 2.169, 18.172], [9.091, 4.205, 20.067], [2.278, 9.915, 19.143], [2.392, 5.172, 17.331], [5.469, 8.772, 16.648], [9.611, 7.038, 17.53], [9.147, 10.018, 19.983], [7.361, 6.81, 17.855], [0.557, 9.086, 21.895], [0.375, 1.209, 12.316], [5.872, 7.635, 18.181], [0.882, 7.427, 16.904], [8.388, 1.509, 15.873], [7.235, 9.176, 21.505], [4.299, 10.258, 16.643], [2.652, 6.941, 16.903], [5.426, 1.081, 16.387], [7.553, 0.808, 18.328], [1.014, 10.451, 18.078], [1.32, 1.773, 13.941], [5.918, 4.102, 19.609], [10.424, 5.393, 18.155], [4.44, 6.442, 17.81]]}, "structure_after_r2SCAN": {"cell_angstrom": [10.5, 10.5, 31.0], "elements": "O O O O O O Si O O O O Si O Si O O O O O O Si Si O O O Si O O Si Si O O Si O O O Si Si O O O Si O Si O Si O O O O O Si Si Si O O Si Si O Si O Si O Si O O O Si O O O Si O O O Hf O O O Hf Hf Hf O O O Hf Hf O O O O O O O O O O O Hf O O Hf O Hf O Hf O O Hf Hf O O Hf O O Hf Hf Hf O O O O O Hf Hf Hf O O O O O O Hf O O O Hf Hf O O Hf Hf O O W O Nb O O O O O O O W O O W O O O Nb W O O O W W O O O O O O O", "tags": "1000110101101101010001000110101111010011010010111001100011011011001000101211222212112122121222211111122121122121211221122221211112122112111222121111111111111111111111111111111", "positions_angstrom": [[10.632, 5.68, 12.703], [0.661, 9.747, 8.391], [6.392, 0.08, 6.126], [7.056, 6.276, 8.016], [6.079, 4.292, 14.737], [6.577, 4.427, 9.857], [3.548, 4.322, 8.638], [0.79, 0.85, 10.519], [1.014, 5.761, 5.768], [1.98, 9.074, 10.781], [6.138, 7.977, 12.931], [2.032, 4.522, 6.067], [4.095, 6.728, 11.92], [6.524, 9.333, 10.151], [0.21, 8.219, 6.273], [8.6, 2.049, 9.67], [8.786, 9.761, 7.116], [3.65, 5.353, 9.853], [6.623, 9.384, 8.541], [3.448, 2.837, 9.286], [7.683, 5.137, 8.947], [4.726, 8.182, 12.134], [4.848, 4.446, 7.669], [6.923, 8.059, 6.191], [3.56, 4.6, 5.416], [10.294, 6.198, 9.724], [5.005, 4.228, 11.89], [0.083, 6.417, 8.18], [1.58, 10.208, 9.681], [8.781, 2.547, 8.141], [7.477, 8.134, 10.736], [2.518, 4.639, 12.193], [2.055, 9.19, 12.406], [3.578, 8.994, 12.932], [0.452, 0.403, 6.013], [8.436, 4.578, 16.33], [10.4, 6.648, 6.57], [6.131, 1.59, 6.694], [0.82, 5.056, 10.224], [8.839, 7.585, 12.893], [1.228, 3.154, 5.618], [0.97, 4.652, 11.781], [7.602, 1.926, 7.253], [0.953, 1.858, 6.579], [10.424, 7.442, 10.749], [5.069, 4.354, 6.062], [8.775, 5.729, 9.962], [5.053, 8.943, 10.728], [7.239, 2.861, 11.794], [2.431, 1.623, 7.189], [10.278, 2.245, 7.634], [0.083, 1.688, 15.764], [7.861, 1.558, 11.027], [3.51, 1.493, 8.381], [5.62, 2.829, 5.742], [5.017, 1.381, 7.847], [7.416, 7.306, 12.161], [6.556, 4.308, 11.484], [8.871, 6.285, 6.083], [3.824, 5.23, 11.46], [0.371, 3.174, 11.898], [7.275, 6.494, 6.425], [7.186, 5.685, 12.094], [10.331, 7.241, 12.371], [2.263, 4.556, 7.679], [8.531, 4.134, 8.009], [6.863, 0.332, 10.705], [10.399, 9.663, 6.946], [6.222, 5.468, 5.67], [3.064, 0.186, 9.19], [0.994, 8.132, 13.027], [7.186, 9.444, 7.006], [4.239, 7.523, 20.434], [2.294, 10.93, 26.13], [5.81, 7.35, 22.472], [7.765, 8.932, 21.996], [7.53, 3.284, 24.129], [5.79, 8.49, 26.085], [5.796, 10.933, 26.133], [4.042, 4.531, 25.713], [4.406, 3.17, 18.726], [5.793, 1.873, 24.608], [5.676, 4.604, 22.35], [0.551, 1.49, 20.818], [2.292, 3.238, 26.08], [0.524, 8.434, 21.973], [2.296, 7.118, 24.607], [7.543, 0.754, 24.319], [6.162, 2.028, 22.247], [2.291, 5.681, 26.138], [7.718, 9.55, 18.103], [0.536, 3.277, 24.128], [-1.203, 5.677, 26.142], [7.538, 8.531, 24.127], [4.045, 0.755, 24.316], [1.496, 7.815, 15.87], [0.323, 3.03, 16.618], [2.138, 4.557, 21.54], [0.5, 3.181, 21.961], [7.621, 7.556, 20.302], [5.664, 4.329, 17.611], [4.046, 9.783, 25.705], [4.039, 3.281, 24.125], [2.041, 5.357, 19.672], [5.792, 5.682, 26.142], [3.858, 3.552, 21.992], [1.496, 0.726, 16.123], [-1.213, 3.235, 26.083], [7.54, 4.532, 25.717], [5.855, 6.037, 20.96], [4.045, 6.002, 24.323], [2.318, 2.287, 22.571], [5.793, 7.121, 24.613], [2.312, 7.427, 22.568], [0.668, 6.873, 20.464], [0.547, 9.78, 25.705], [-1.203, 7.115, 24.61], [3.782, 8.711, 22.025], [1.65, 9.384, 18.281], [0.552, 8.527, 24.121], [5.786, 3.239, 26.085], [2.3, 8.488, 26.078], [7.545, 6.005, 24.33], [-1.193, 5.989, 20.68], [2.293, 1.869, 24.605], [-0.678, 4.221, 17.848], [-1.282, 7.247, 22.348], [2.616, 3.871, 18.498], [-1.314, 2.206, 22.484], [-1.198, 8.486, 26.077], [-0.27, 9.239, 20.211], [0.545, 5.999, 24.32], [7.544, 9.784, 25.71], [4.253, 2.228, 20.534], [-1.029, 4.631, 22.173], [-1.205, 10.926, 26.136], [7.681, 3.533, 22.141], [8.019, 1.117, 17.82], [0.142, 4.356, 19.854], [0.541, 0.751, 24.316], [-1.208, 1.867, 24.61], [0.543, 4.531, 25.713], [7.502, 7.282, 16.511], [4.046, 8.53, 24.121], [6.784, 3.866, 16.227], [1.578, 10.638, 12.9], [5.872, 0.821, 20.728], [8.961, 0.94, 12.063], [2.128, 9.645, 21.246], [2.336, 1.079, 18.876], [4.672, 9.888, 19.502], [-1.261, 0.949, 16.198], [8.619, 2.858, 18.536], [7.477, 4.88, 20.602], [0.714, 10.63, 19.691], [0.832, 5.874, 17.8], [3.872, 9.348, 17.096], [8.002, 7.744, 18.063], [7.552, 10.601, 20.668], [5.847, 7.493, 18.347], [-1.074, 9.705, 22.486], [0.251, 1.385, 12.337], [4.351, 8.32, 18.697], [-0.664, 8.134, 17.582], [6.884, 2.077, 16.327], [5.447, 9.906, 21.987], [2.838, 10.916, 17.28], [1.096, 7.672, 17.499], [4.016, 1.71, 17.081], [6.172, 1.623, 18.96], [-0.47, 11.167, 18.541], [0.163, 1.865, 14.188], [4.318, 4.862, 20.138], [8.79, 6.052, 18.599], [2.872, 7.135, 18.399]]}, "run_times": ["melt and quench of 2 cells with the learned potential PET-MAD, 64 runs (175 atoms): 2,221 to 6,387 s each on 4 vCPUs (AMD EPYC, Intel Xeon).", "r²SCAN relaxation, 128 runs (175 atoms): 112 to 1,471 s each on 16 vCPUs (AMD EPYC, Intel Xeon).", "HSE06 single point, 4 runs (175 atoms): 628 to 1,194 s each on 16 vCPUs (AMD EPYC, Intel Xeon)."]}